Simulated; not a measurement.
{"material": "amorphous SiO₂/largely crystalline HfO₂ with an oxide layer of 75% Sn and 25% Ca", "family": "dipole layers between amorphous silica and largely crystalline hafnia", "design": {"dopant": "Ca", "codopant": "Sn", "share": 75}, "added_cations_1e14_per_cm2": {"Ca": 1.81, "Sn": 5.44}, "method": "Learned potentials made this structure. NEP89 quenched the two films, and PET-MAD relaxed them, and then, with every mass set to 25 u, melted the middle of the stack at 5000 K, held it at 3200 K for 4.5 ps, cooled it to 1400 K in 9 ps and then to 100 K, and relaxed it. r²SCAN at 500 eV (PAW, Γ point, dipole correction) then relaxed it for up to 12 steps, towards 0.12 eV/Å. Atoms tagged 0 stayed where the potentials put them, and those tagged 2 moved as one body. The undoped stacks' and crystalline oxides' values were calculated beforehand in the DFT code, with the same PAW files. A threshold shift is the vacuum step of a blank, which is the same stack with a layer of HfO₂, less this stack's.", "check_against_measurements": "This method missed its check: for six elements, differences between mean shifts were 0.32 V off, where 0.25 was allowed and predicting no change gives 0.44. That supports a large change's direction, and not its size. The other quantities are unchecked. No measured shift was compared for Ca. No measured shift was compared for Sn.", "limits": "There is no silicon channel, gate metal or fixed charge, and the layer was put at the interface by hand. The potentials have no explicit long-range electrostatics. PET-MAD's energies favour large dipoles more than r²SCAN's do, so it probably exaggerates differences between layers. The slab's free faces can set its gap. The melt's height is fixed by an assumed volume for each oxide, which the added thickness mostly repeats.", "note": "This is one small glass. Its step scatters from glass to glass by 0.6 to 1.2 V, depending on the layer, so only the mean of many is a prediction. A state's shares are as the DFT code divides it among the atoms, and another division would give other shares.", "zero_of_the_shifts": "The blank only adds HfO₂ to HfO₂, which should shift nothing, yet its vacuum step lies 0.26 ± 0.05 V from that of the stack with no layer, for an unknown cause. So the zero of these shifts is unsure by about that much, and those from the blank were mostly more negative than the measured ones. This layer's mean shift is negative from the blank and positive from the stack with no layer, so the calculation doesn't show which way it moves a threshold.", "threshold_shift_of_all_cells_V": {"mean": -0.205, "standard_error": 0.081, "cells": 120, "mean_from_the_stack_with_no_layer": 0.043}, "r2SCAN": {"vacuum_step_hafnia_less_silica_eV": -0.071, "slab_gap_eV": 2.751, "highest_filled_state_shares": {"O": 0.96, "Si": 0.0, "Hf": 0.04, "Sn": 0.0, "Ca": 0.0}, "lowest_empty_state_shares": {"O": 0.58, "Si": 0.03, "Hf": 0.09, "Sn": 0.28, "Ca": 0.01}, "threshold_shift_V": -1.324, "largest_force_left_eV_per_angstrom": 0.107, "dopants": {"Ca": {"effective_coordination_number": 5.47, "oxygen_bond_angstrom": 2.406, "share_of_its_oxygens_on_Si": 0.5, "share_of_its_oxygens_on_Hf": 0.58}, "Sn": {"effective_coordination_number": 5.14, "oxygen_bond_angstrom": 2.034, "share_of_its_oxygens_on_Si": 0.35, "share_of_its_oxygens_on_Hf": 0.69}}, "Si_O_Si_bridges": 43, "oxygens_on_one_Si": 10, "O_O_bonds": 0}, "structure_from_the_learned_potentials": {"cell_angstrom": [10.5, 10.5, 29.0], "elements": "O O Si O Si O O O O O Si Si O O O O O O O Si O O Si O O O O O Si O O O O Si O Si O Si O O Si O O O Si O O O Si O Si Si Si Si Si O O O O O O O O O Si Si Si Si O Si O Si O O O Hf O O O O O O O Hf Hf O O O O O Hf Hf O O O O O O Hf Hf O O Hf O Hf O O Hf Hf O Hf Hf O O Hf O Hf O O Hf O O O O O O Hf O Hf O O Hf O O O Hf O Hf Hf O O Hf Hf O O O Sn Sn O Sn Ca Sn Ca Sn O O O O O O O O O O O Sn", "tags": "1110110010000111110001001100101010111010100110110100000000110000011111112122121211122221112122111121111112211221122212222121222211221112112221121111111111111111111111", "positions_angstrom": [[2.287, 3.562, 12.076], [10.134, 3.886, 9.274], [1.269, 0.676, 9.381], [2.556, 7.418, 8.826], [2.392, 1.957, 11.985], [1.326, 1.412, 13.07], [2.048, 0.667, 8.0], [3.734, 3.728, 6.066], [1.309, 9.649, 9.91], [0.396, 8.59, 7.782], [4.088, 7.032, 8.476], [5.14, 9.681, 6.947], [4.251, 5.845, 7.389], [0.494, 4.614, 14.729], [5.123, 10.477, 14.028], [7.704, 4.104, 12.69], [0.382, 7.309, 10.222], [2.005, 6.113, 12.107], [7.866, 5.01, 7.677], [4.957, 4.532, 6.75], [5.914, 10.472, 8.149], [8.36, 10.213, 9.629], [1.022, 4.642, 8.64], [4.654, 8.32, 7.686], [8.747, 2.297, 10.948], [6.556, 9.008, 10.488], [7.579, 8.41, 7.978], [7.849, 2.363, 8.416], [1.419, 10.47, 13.806], [9.134, 9.117, 5.905], [2.334, 7.781, 14.904], [1.551, 3.405, 7.728], [7.174, 4.357, 10.045], [1.189, 8.236, 9.13], [8.883, 8.254, 11.615], [10.01, 7.083, 11.58], [4.526, 7.649, 12.415], [7.139, 3.821, 8.496], [4.294, 5.123, 11.543], [9.204, 5.132, 5.534], [2.673, 4.913, 11.31], [6.347, 9.361, 5.872], [3.873, 10.435, 6.274], [2.138, 4.936, 9.772], [8.043, 9.494, 11.079], [7.524, 7.031, 5.791], [6.593, 6.211, 11.817], [2.03, 1.573, 10.473], [2.306, 0.413, 6.416], [6.446, 1.822, 12.474], [7.704, 5.474, 6.128], [7.001, 9.549, 8.972], [0.225, 5.644, 5.922], [2.143, 3.384, 6.186], [7.676, 8.526, 6.352], [5.615, 3.677, 7.967], [6.231, 4.824, 5.722], [2.024, 1.841, 5.682], [4.96, 6.845, 9.793], [10.312, 1.284, 9.066], [0.423, 7.21, 5.466], [0.58, 5.734, 7.515], [1.295, 9.807, 5.75], [1.266, 4.502, 5.357], [0.193, 8.676, 6.19], [5.076, 6.589, 11.368], [7.703, 5.082, 11.384], [9.278, 2.461, 9.404], [9.184, 5.703, 11.29], [8.055, 1.677, 12.281], [5.03, 2.628, 14.522], [5.129, 1.5, 13.383], [9.097, 7.091, 21.808], [9.761, 4.954, 17.532], [7.347, 9.844, 23.582], [5.6, 8.555, 23.202], [3.841, 0.349, 19.839], [2.102, 4.571, 21.619], [3.899, 5.834, 20.058], [3.851, 2.161, 23.641], [8.838, 0.22, 17.278], [7.268, 0.62, 19.922], [10.494, 10.102, 14.524], [9.104, 3.312, 23.206], [0.349, 0.727, 22.108], [5.605, 4.563, 21.622], [0.353, 2.161, 23.635], [8.965, 8.528, 19.075], [0.24, 5.74, 19.883], [1.2, 3.506, 18.739], [9.098, 8.556, 23.201], [9.398, 4.05, 19.383], [3.844, 9.845, 23.576], [7.348, 7.403, 23.629], [1.204, 8.075, 19.157], [3.916, 4.696, 17.901], [1.47, 0.04, 17.72], [1.798, 5.92, 17.438], [7.349, 5.972, 22.102], [5.563, 4.856, 19.317], [0.101, 7.996, 16.449], [9.347, 2.22, 19.069], [2.149, 5.14, 19.296], [0.459, 0.375, 20.057], [3.852, 6.504, 16.739], [3.846, 7.405, 23.628], [3.849, 4.6, 23.574], [2.041, 9.818, 19.464], [10.25, 7.115, 18.206], [0.345, 9.846, 23.573], [3.848, 5.974, 22.102], [1.019, 3.657, 16.705], [8.28, 5.775, 14.845], [7.353, 2.159, 23.643], [3.85, 0.727, 22.114], [0.351, 4.602, 23.57], [9.142, 0.225, 19.187], [5.603, 9.814, 21.624], [2.1, 7.094, 21.804], [5.604, 3.309, 23.209], [2.102, 1.841, 21.82], [5.033, 8.183, 15.318], [5.599, 7.087, 21.812], [8.22, 3.199, 15.792], [2.097, 9.817, 21.618], [9.101, 4.566, 21.619], [2.102, 3.313, 23.204], [5.602, 1.838, 21.827], [4.627, 3.046, 16.646], [3.432, 5.518, 14.903], [9.1, 1.842, 21.822], [7.351, 0.724, 22.115], [5.27, 1.048, 16.87], [0.148, 2.151, 15.934], [5.802, 4.646, 16.1], [2.098, 8.557, 23.198], [5.615, 6.528, 17.934], [7.1, 7.762, 18.726], [0.348, 5.976, 22.097], [7.354, 4.6, 23.577], [9.093, 9.817, 21.622], [7.712, 5.017, 16.714], [5.964, 9.858, 15.977], [0.35, 7.406, 23.624], [7.488, 4.244, 18.612], [6.136, 9.424, 18.011], [9.088, 4.048, 14.198], [1.747, 9.124, 16.428], [7.113, 6.238, 20.024], [1.649, 6.115, 14.04], [5.451, 4.811, 13.892], [5.545, 0.794, 18.952], [9.065, 8.05, 14.79], [9.149, 0.993, 15.505], [8.167, 6.994, 17.238], [8.996, 2.034, 13.596], [10.466, 7.074, 13.162], [2.159, 9.464, 12.744], [8.197, 0.058, 12.247], [7.695, 10.058, 15.085], [3.28, 8.31, 17.427], [5.234, 2.808, 18.74], [2.759, 2.945, 16.262], [2.563, 10.375, 15.028], [3.897, 1.508, 12.332], [3.773, 8.858, 13.802]]}, "structure_after_r2SCAN": {"cell_angstrom": [10.5, 10.5, 29.0], "elements": "O O Si O Si O O O O O Si Si O O O O O O O Si O O Si O O O O O Si O O O O Si O Si O Si O O Si O O O Si O O O Si O Si Si Si Si Si O O O O O O O O O Si Si Si Si O Si O Si O O O Hf O O O O O O O Hf Hf O O O O O Hf Hf O O O O O O Hf Hf O O Hf O Hf O O Hf Hf O Hf Hf O O Hf O Hf O O Hf O O O O O O Hf O Hf O O Hf O O O Hf O Hf Hf O O Hf Hf O O O Sn Sn O Sn Ca Sn Ca Sn O O O O O O O O O O O Sn", "tags": "1110110010000111110001001100101010111010100110110100000000110000011111112122121211122221112122111121111112211221122212222121222211221112112221121111111111111111111111", "positions_angstrom": [[2.171, 3.611, 12.057], [10.147, 3.873, 9.284], [1.206, 0.675, 9.344], [2.556, 7.418, 8.826], [2.278, 2.009, 11.942], [1.308, 1.432, 13.092], [2.048, 0.667, 8.0], [3.734, 3.728, 6.066], [1.312, 9.661, 9.891], [0.396, 8.59, 7.782], [4.088, 7.032, 8.476], [5.14, 9.681, 6.947], [4.251, 5.845, 7.389], [0.313, 4.757, 14.681], [5.03, 10.502, 13.857], [7.855, 4.013, 12.594], [0.315, 7.358, 10.186], [1.935, 6.182, 11.992], [7.866, 5.01, 7.677], [4.957, 4.532, 6.75], [5.914, 10.472, 8.149], [8.316, 10.264, 9.641], [1.022, 4.642, 8.64], [4.654, 8.32, 7.686], [8.744, 2.268, 10.923], [6.526, 8.995, 10.463], [7.579, 8.41, 7.978], [7.849, 2.363, 8.416], [1.374, 10.45, 13.749], [9.134, 9.117, 5.905], [2.37, 7.68, 14.83], [1.551, 3.405, 7.728], [7.157, 4.351, 10.041], [1.189, 8.236, 9.13], [8.878, 8.441, 11.664], [9.932, 7.2, 11.543], [4.475, 7.711, 12.253], [7.139, 3.821, 8.496], [4.232, 5.115, 11.518], [9.204, 5.132, 5.534], [2.616, 4.942, 11.287], [6.347, 9.361, 5.872], [3.873, 10.435, 6.274], [2.159, 4.945, 9.728], [7.942, 9.607, 11.106], [7.524, 7.031, 5.791], [6.522, 6.113, 11.872], [1.838, 1.643, 10.451], [2.306, 0.413, 6.416], [6.273, 2.079, 12.455], [7.704, 5.474, 6.128], [7.001, 9.549, 8.972], [0.225, 5.644, 5.922], [2.143, 3.384, 6.186], [7.676, 8.526, 6.352], [5.615, 3.677, 7.967], [6.231, 4.824, 5.722], [2.024, 1.841, 5.682], [5.002, 6.781, 9.753], [10.256, 1.256, 8.96], [0.423, 7.21, 5.466], [0.58, 5.734, 7.515], [1.295, 9.807, 5.75], [1.266, 4.502, 5.357], [0.193, 8.676, 6.19], [5.046, 6.558, 11.337], [7.703, 5.08, 11.371], [9.271, 2.448, 9.39], [9.078, 5.863, 11.192], [7.898, 1.871, 12.268], [4.708, 2.601, 14.439], [4.961, 1.533, 13.267], [8.863, 7.299, 21.64], [9.424, 5.199, 17.4], [7.114, 10.052, 23.414], [5.366, 8.763, 23.034], [3.604, 0.492, 19.686], [1.868, 4.779, 21.45], [3.703, 6.077, 19.876], [3.618, 2.369, 23.472], [9.01, 0.218, 17.178], [7.022, 0.825, 19.743], [10.405, 10.144, 14.383], [8.87, 3.52, 23.038], [0.115, 0.935, 21.939], [5.372, 4.771, 21.453], [0.119, 2.369, 23.467], [8.728, 8.66, 18.979], [-0.048, 6.028, 19.704], [0.93, 3.876, 18.686], [8.864, 8.764, 23.032], [9.156, 4.252, 19.248], [3.611, 10.053, 23.408], [7.115, 7.612, 23.46], [1.165, 8.1, 18.804], [3.707, 4.824, 17.787], [1.586, 0.069, 17.515], [1.604, 5.878, 17.045], [7.115, 6.18, 21.934], [5.333, 4.949, 19.213], [0.002, 8.092, 16.284], [9.15, 2.407, 18.889], [1.92, 5.591, 19.062], [0.258, 0.493, 19.845], [3.822, 6.39, 16.369], [3.613, 7.614, 23.46], [3.615, 4.809, 23.406], [1.844, 9.927, 19.337], [9.914, 7.296, 18.021], [0.111, 10.055, 23.404], [3.614, 6.182, 21.934], [0.838, 3.896, 16.678], [8.064, 5.82, 14.747], [7.12, 2.367, 23.475], [3.616, 0.935, 21.946], [0.117, 4.81, 23.401], [8.924, 0.432, 19.083], [5.369, 10.022, 21.455], [1.866, 7.302, 21.636], [5.37, 3.518, 23.04], [1.868, 2.05, 21.652], [5.004, 8.193, 15.122], [5.365, 7.296, 21.644], [7.523, 3.443, 15.717], [1.863, 10.025, 21.45], [8.868, 4.774, 21.45], [1.868, 3.521, 23.036], [5.369, 2.046, 21.658], [4.346, 3.11, 16.502], [3.278, 5.366, 14.604], [8.866, 2.05, 21.654], [7.117, 0.932, 21.947], [5.045, 1.124, 16.718], [-0.438, 2.616, 15.759], [5.366, 4.855, 15.889], [1.864, 8.766, 23.029], [5.644, 6.478, 17.682], [6.877, 7.916, 18.586], [0.115, 6.184, 21.928], [7.12, 4.808, 23.408], [8.86, 10.025, 21.453], [7.291, 5.279, 16.629], [5.791, 9.92, 15.836], [0.116, 7.614, 23.456], [7.232, 4.369, 18.508], [5.932, 9.562, 17.883], [8.93, 3.983, 14.437], [1.781, 8.961, 16.431], [6.908, 6.401, 19.872], [1.524, 6.111, 13.914], [5.492, 4.596, 13.704], [5.299, 0.921, 18.786], [8.88, 8.008, 14.708], [9.131, 0.892, 15.372], [7.956, 7.296, 17.01], [8.79, 2.027, 13.647], [10.407, 7.143, 13.104], [2.067, 9.452, 12.655], [7.874, 0.214, 12.228], [7.574, 10.071, 15.09], [3.365, 8.136, 17.275], [4.997, 2.915, 18.572], [2.456, 2.92, 16.291], [2.502, 10.259, 14.957], [3.795, 1.525, 12.148], [3.693, 8.836, 13.672]]}, "run_times": ["melt and quench of 2 cells with the learned potential PET-MAD, 64 runs (166 atoms): 2,030 to 5,473 s each on 4 vCPUs (AMD EPYC, Intel Xeon).", "r²SCAN relaxation, 126 runs (166 atoms): 122 to 878 s each on 16 vCPUs (AMD EPYC, Intel Xeon).", "HSE06 single point, 4 runs (166 atoms): 543 to 712 s each on 16 vCPUs (AMD EPYC, Intel Xeon)."]}